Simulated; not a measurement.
{"formula": "Ce(CO3)F", "space_group": "P-62c", "property": "a calculation that gave no result", "of": {"calculation": "the phonons' Boltzmann equation", "settings": {"functional": "r2SCAN+U", "temperature": 300, "grain": 100}}, "method": {"name": "the phonons' Boltzmann equation, for the crystal as relaxed in r²SCAN+U (U = 1 eV on Ce)", "program": "dft"}, "notes": ["The remaining notes are on the crystal's structure and ground state.", "In our tests on UO₂, CeO₂ and CeF₃, the gap in r²SCAN+U was about 1 to 3 eV too narrow (against the measured gaps in Chen and Kaltsoyannis, J. Phys. Chem. C 126, 11426, 2022; Lukens et al., Chemical Science, 2023; and Itoh et al., Journal of Luminescence, 2009).", "r²SCAN+U can choose the wrong magnetic order, or give one to a crystal that really has none."], "caution": "The crystal's structure or ground state is in some doubt; see the notes after the results.", "structure": {"cell": {"a": 7.115, "c": 9.779}, "sites": [["Ce", "6g", 0.3401, 0, 0], ["C", "6h", 0.0308, 0.7083, 0.25], ["O", "6h", 0.1079, 0.3149, 0.25], ["O", "12i", 0.0565, 0.6737, 0.6358], ["F", "2a", 0, 0, 0], ["F", "4f", "1/3", "2/3", 0.0526]], "relaxed_in": "r²SCAN+U (U = 1 eV on Ce)", "starting_structure": "a measured one from the Crystallography Open Database"}, "ground_state": {"method": "r²SCAN+U", "program": "dft", "energy_above_hull_meV_per_atom": 0, "magnetic_order": "ferromagnetic", "kind_of_order_is_decided_in_this_method": false}, "notes_on_the_results": {"notes": ["The conductivity isn't settled, since in 5 of the 20 pairs of displaced supercells the electrons settled with other magnetic moments than the crystal's at rest.", "The remaining notes are on the crystal's structure and ground state.", "Learned potentials relaxed some other structures of this formula and put them higher, and DFT didn't calculate them, so one may still be lower.", "The magnetic order is undecided, since the lowest states are too close to rank with confidence."]}, "run_times": {"this_calculation": ["Drawing of randomly displaced supercells: 2 s on 4 vCPUs (AMD EPYC).", "r²SCAN+U single point, 15 runs (spin-polarised): from 16 min (108 atoms, 6 k-points) to 3.3 h (180 atoms, 6 k-points) on 16 vCPUs, summing to 16 h.", "r²SCAN+U single point, 18 runs (spin-polarised): from 42 s (108 atoms, 6 k-points) to 41 min (144 atoms, 6 k-points) on one H100 GPU, summing to 2.3 h.", "r²SCAN+U single point, 11 runs (spin-polarised): from 31 min (144 atoms, 6 k-points) to 2.9 h (144 atoms, 2×2×2 k-mesh) on 32 vCPUs, summing to 14 h.", "r²SCAN+U single point, with its SCF unconverged, 20 runs (spin-polarised): from 22 min (108 atoms, 6 k-points) to 2.8 h (180 atoms, 6 k-points) on 16 vCPUs, summing to 21 h.", "r²SCAN+U single point, with its SCF unconverged, 2 runs (spin-polarised): 78 s (144 atoms, 6 k-points) and 2.5 min (108 atoms, 24 k-points) on one H100 GPU.", "r²SCAN+U single point, out of memory, 2 runs (180 atoms, spin-polarised): 2 s (4 k-points) and 2 s (6 k-points) on 16 vCPUs.", "Together these used 1029 vCPU-hours and 2.4 h of an H100."]}}